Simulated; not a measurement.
{"formula": "Ag2InGaTe4", "space_group": "I-4", "property": "point defect", "of": {"defect": "Te vacancy"}, "method": {"name": "r²SCAN+rVV10 supercell at one k-point, searched from several starting structures in PBEsol, corrected for its size, and set against HSE06's band edges", "program": "VASP 6.6.1, with our DFT code for the band edges and the permittivity, and pydefect 0.10.1 for the correction", "known_error": "Seven anion vacancies' levels were 0.6 eV from measured ones on average; formation energies were 0.5 eV off for Schottky and Frenkel pairs, nearly all in halides, and a like calculation of neutral oxygen vacancies was 0.8 eV off."}, "notes": ["Charges from +2 to −2 were calculated, in a supercell of 48 atoms whose images lie 11.9 Å apart. There, at one mean-value k-point, away from Γ, VASP relaxed 14 defect structures with PBEsol, and then, with r²SCAN+rVV10, the best at each charge that the defect held. A relaxation stops, often at its first step in the second functional, once it is predicted to gain under 4 meV more in the first or 8 meV in the second, and that gain is counted. One that runs out of steps may have up to 50 meV left. The size correction (after Kumagai and Oba) uses a static permittivity of 11.9 to 12.5 by axis.", "The remaining notes are on the crystal's structure and ground state.", "r²SCAN+rVV10 puts Cu's and Ag's filled d levels too high, so such a compound's gap is typically 0.6 to 1.1 eV too narrow, and can close.", "With spin–orbit coupling a gap in r²SCAN+rVV10 is usually too narrow, so it needn't be nearer the real one than the gap without."], "caution": "Some of these results are doubtful; see the notes after them.", "structure": {"cell": {"a": 6.398, "c": 12.418}, "sites": [["Ag", "2a", 0, 0, 0], ["Ag", "2c", 0, 0.5, 0.25], ["In", "2b", 0, 0, 0.5], ["Ga", "2d", 0, 0.5, 0.75], ["Te", "8g", 0.2373, 0.2573, 0.8697]], "relaxed_in": "r²SCAN+rVV10", "starting_structure": "a calculated one from the Materials Project"}, "values": {"host_band_gap_eV": 1.13, "stable_charges": [2, 0, -1, -2], "transition_levels": [{"charges": "+2/0", "above_valence_band_eV": 0.16, "below_conduction_band_eV": 0.97}, {"charges": "0/-1", "above_valence_band_eV": 0.49, "below_conduction_band_eV": 0.64}, {"charges": "-1/-2", "above_valence_band_eV": 0.88, "below_conduction_band_eV": 0.25}], "formation_energy_with_fermi_level_at_valence_band_top_eV": {"+2": 1.67, "+1": 2.38, "0": 1.98, "-1": 2.47, "-2": 3.35}, "formation_energy_with_fermi_level_in_mid_gap_eV": 1.9, "growth_for_these_energies": {"favours_the_defect": "most", "chemical_potentials_from_elements_at_0_K_eV": {"Te": -0.37}, "in_equilibrium_with": ["elemental Ag", "solid AgGaTe₂ from the Materials Project", "solid GaTe from the Materials Project"]}, "opposite_growth": {"chemical_potentials_from_elements_at_0_K_eV": {"Te": 0.0}, "in_equilibrium_with": ["elemental Te"], "adds_to_formation_energy_eV": 0.37}, "unpaired_electrons": {"+2": 0, "0": 0, "-1": 1, "-2": 0}, "capture_of_a_carrier": {"charge_before": 0, "captures": "electron", "zero_phonon_line_eV": 0.64, "relaxation_energy_eV": 0.6, "mean_phonon_energy_meV": null, "huang_rhys_factor": null, "classical_barrier_to_nonradiative_capture_eV": null, "emission_peak_if_radiative_eV": null, "emission_width_at_300_K_eV": null}}, "ground_state": {"method": "r²SCAN+rVV10", "program": "our DFT code", "energy_above_hull_meV_per_atom": 2, "magnetic_order": "none"}, "notes_on_the_results": {"notes": ["Aligned by the mean electrostatic potential, HSE06's valence-band top lies 0.27 eV below r²SCAN+rVV10's, and its conduction-band bottom 0.20 eV above r²SCAN+rVV10's, whose gap is 0.67 eV with the supercell's settings. These values leave out spin–orbit coupling, which narrows the ground state's gap by 0.19 eV. Unless it is said below, a deep level stays put while those edges move, so its depth changes by that edge's shift.", "The level (+2/0) takes more than one electron at once (negative U), and there the charge +1 lies 0.56 eV higher.", "At a charge of +2, its nearest Ga (at first 2.63 Å away) moves about 0.7 Å outwards, its 2 nearest Ag (at first 2.77 Å away) move about 0.65 Å outwards, and its nearest In (at first 2.80 Å away) moves about 0.8 Å outwards. At a charge of 0, its nearest Ga (at first 2.63 Å away) moves about 0.4 Å inwards, its 2 nearest Ag (at first 2.77 Å away) move about 0.6 Å outwards, and its nearest In (at first 2.80 Å away) moves about 0.8 Å inwards. At a charge of −1, with one unpaired electron and 52% of the atoms' spin on one Ga, two Te, one In and one Ag, one Ag atom nearby moves 1.6 Å towards the site, and then has 1 Ga at 2.65 Å, 1 Ag at 2.84 Å, 1 In at 2.93 Å and 2 Te at 3.03 to 3.11 Å, while one other Ag atom moves 0.8 Å towards the site. At a charge of −2, one Ag atom nearby moves 1.5 Å towards the site, and then has 1 Ga at 2.58 Å, 1 Ag at 2.88 Å, 1 In at 2.96 Å and 2 Te at 3.04 to 3.10 Å, while one other Ag atom moves 0.8 Å towards the site.", "These energies put the crystal 2 meV per atom above its competing phases of other formulas, which is within the functional's error, so it is taken as level with them, which narrows the chemical potentials' range or fixes them.", "At a charge of 0 the defect can capture an electron from the conduction-band bottom, which frees 0.64 eV. The atoms then rearrange, by 31.5 amu^½ Å in mass-weighted distance, and give 0.60 eV to phonons, so the emission peaks at 0.04 eV. Of that relaxation, 0.06 eV is the correction for the cell's size, mostly for the ions' polarisation beyond it. The motion and its forces are only those within the cell. An atom moves by 1.5 Å or more, so that distance is too long if a like site lies nearer. By the forces that set off that motion, the phonons' mean energy is 7 meV, and so the Huang–Rhys factor is 81. That makes the band 0.16 eV wide at half its height in the cold, and 0.42 eV at 300 K. The two states' parabolas cross 0.00 eV up, which is the classical barrier to capture without light. Any error in HSE06's gap passes into these energies. One pair of parabolas doesn't describe so long a move, so the phonons' energy, the Huang–Rhys factor and the barrier can't be trusted. By these energies so much of what the capture frees goes to phonons that it would hardly give light, so its peak and width are only for information. In our tests in GaN, this method's emission peaks were 0.15 to 0.9 eV too low.", "That near the valence-band top, and at so high a charge, (+2/0) may not lie in the gap at all, given the error of the correction for the cell's size. That near the conduction-band bottom, and at so high a charge, (−1/−2) may not lie in the gap at all, given the error of the correction for the cell's size.", "The level (+2/0) lies inside r²SCAN's own valence band, and would leave the gap if it moved with that edge to HSE06's. Only the nearest neighbours are listed, so longer bonds may be left out."]}, "run_times": {"this_property": ["Our DFT code, r²SCAN single point, 2 runs (8 atoms): 10 s (36 k-points) and 18 s (144 k-points) on 4 vCPUs (AMD EPYC).", "Our DFT code, r²SCAN single point with band energies, 3 runs (8 atoms): from 9 s (75 k-points, bands at 4 k-points) to 27 s (5×5×5 k-mesh, bands at 80 k-points) on 4 vCPUs (AMD EPYC), summing to 49 s.", "Our DFT code, HSE06 single point, 2 runs (8 atoms, 75 k-points): 35 to 38 s each on 16 vCPUs (AMD EPYC).", "Our DFT code, r²SCAN DFPT Γ-point phonons, permittivity and Born charges with their ground state (8 atoms, 144 k-points, further k-points of its own for the field's response): 1.9 min on 16 vCPUs (AMD EPYC).", "pydefect, finite-size charge corrections, 16 runs: 2 s each on 4 vCPUs (AMD EPYC), summing to 32 s.", "Its runs, timed or not, include those on the perfect crystal, and any on an element, but not those behind its hull of competing phases."]}}